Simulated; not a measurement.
{"formula": "SrZn4Ga3", "space_group": "P4/mmm", "property": "orbital make-up of the electronic states", "method": {"name": "r²SCAN, with Löwdin's projections of the states", "program": "our DFT code", "known_error": "In our tests on 61 crystals, our DFT code and VASP agreed within 0.05 eV on a centre and 1 point on a share nine times in ten, but another choice of orbitals often changes a share by 10 to 60% of itself, and typically moves a centre by 0.1 eV, or by 0.3 for an early metal's d and 0.7 for a metal's p."}, "notes": ["Our DFT code projects the states on free atoms' orbitals, made orthogonal by Löwdin's method, and our own script averages over energy, so counts and shares are approximate.", "A shell's centre is the mean energy of the middle 80% of its filled states, over all its element's atoms, and its marks are the means around their 10% and 90% points. Its count includes its share of the bonds, so a formally empty shell has one too.", "In our tests against measurement (in arXiv:1505.05245 and arXiv:2007.11150), r²SCAN put the d states of Zn and Cd 1.6 to 3.2 eV too high.", "Energies are from the Fermi level, and states are counted down to −17 eV. A shell may have gaps between its marks, so its centre is a mean and needn't be a level. Weight in a distant band can pull a mark far out, and the centre too.", "Densities of states are of both spins, and are converged to about 5%, except beside narrow peaks and in dips. Those at the Fermi level are averaged over about 0.1 eV, so beside a steep edge they take in its tail.", "The rest of the states lies in shells that aren't named, such as most elements' outer s, or in no orbital, as between the atoms. Most metals' empty p shells aren't projected on, so their neighbours' counts and shares take in part of that weight.", "The empty d shell of Sr is projected on for the shares, and not for the counts.", "The d shell of Sr is wide enough to take in part of the neighbours' states, so its weight at the Fermi level can be too high."], "structure": {"cell": {"a": 4.33, "c": 8.091}, "sites": [["Sr", "1a", 0, 0, 0], ["Zn", "4i", 0, 0.5, 0.3262], ["Ga", "1b", 0, 0, 0.5], ["Ga", "2h", 0.5, 0.5, 0.1551]], "relaxed_in": "r²SCAN", "starting_structure": "a calculated one from the Alexandria database"}, "values": {"filled_shells": {"Zn 3d": {"electrons_per_atom": 10.0, "centre_eV": -7.46, "lower_mark_eV": -7.8, "upper_mark_eV": -7.1}, "Ga 4s": {"electrons_per_atom": 1.5, "centre_eV": -6.54, "lower_mark_eV": -9.2, "upper_mark_eV": -2.1}, "Ga 4p": {"electrons_per_atom": 3.2, "centre_eV": -2.6, "lower_mark_eV": -6.7, "upper_mark_eV": -0.5}}, "states_at_the_fermi_level_per_eV_per_atom": 0.3, "mean_states_per_eV_per_atom_in_ranges_from_the_fermi_level": {"−1.5 to 0 eV": 0.4, "−0.3 to 0 eV": 0.36, "0 to 0.3 eV": 0.31, "0 to 1.5 eV": 0.23}, "shares_at_the_fermi_level_percent": {"Ga 4p": 61, "Sr 4d": 16, "Ga 4s": 4, "Zn 3d": 2, "the rest": 16}, "states_at_the_fermi_level_per_eV_per_atom_of_its_element": {"Sr 4d": 0.4, "Zn 3d": 0.013, "Ga 4s": 0.035, "Ga 4p": 0.5}}, "ground_state": {"method": "r²SCAN", "program": "our DFT code", "energy_above_hull_meV_per_atom": 68, "magnetic_order": "none"}, "notes_on_the_results": {"notes": ["Within 1.5 eV of the Fermi level the density of states, per eV and atom and averaged over about 0.1 eV, is highest (0.46) at −1.25 eV. Within 1.5 eV of the Fermi level it is lowest (0.16) at +1.15 eV."]}, "run_times": {"this_property": ["Our DFT code, r²SCAN single point with density of states, 2 runs (8 atoms, 320 k-points, 1,800-point k-mesh for the density of states): 36 to 41 s each on 4 vCPUs (AMD EPYC).", "Of these, the runs added for the analysis of the shells (methods run: r²SCAN) used 2.4 vCPU-minutes.", "Of these, the runs added for the analysis of the Fermi level (methods run: r²SCAN) used 2.7 vCPU-minutes.", "A calculation may also rest on runs that weren't added for it."]}}